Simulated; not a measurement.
{"material": "amorphous SiO₂/largely crystalline HfO₂ with an oxide layer of 75% Ge and 25% Ce", "family": "dipole layers between amorphous silica and largely crystalline hafnia", "design": {"dopant": "Ge", "codopant": "Ce", "share": 25}, "added_cations_1e14_per_cm2": {"Ce": 1.81, "Ge": 5.44}, "method": "Learned potentials made this structure. NEP89 quenched the two films, and PET-MAD relaxed them, and then, with every mass set to 25 u, melted the middle of the stack at 5000 K, held it at 3200 K for 4.5 ps, cooled it to 1400 K in 9 ps and then to 100 K, and relaxed it. r²SCAN at 500 eV (PAW, Γ point, dipole correction) then relaxed it for up to 12 steps, towards 0.12 eV/Å. Atoms tagged 0 stayed where the potentials put them, and those tagged 2 moved as one body. The undoped stacks' and crystalline oxides' values were calculated beforehand in the DFT code, with the same PAW files. A threshold shift is the vacuum step of a blank, which is the same stack with a layer of HfO₂, less this stack's.", "check_against_measurements": "This method missed its check: for six elements, differences between mean shifts were 0.32 V off, where 0.25 was allowed and predicting no change gives 0.44. That supports a large change's direction, and not its size. The other quantities are unchecked. No measured shift was compared for Ce. No measured shift was compared for Ge.", "limits": "There is no silicon channel, gate metal or fixed charge, and the layer was put at the interface by hand. The potentials have no explicit long-range electrostatics. PET-MAD's energies favour large dipoles more than r²SCAN's do, so it probably exaggerates differences between layers. The slab's free faces can set its gap. The melt's height is fixed by an assumed volume for each oxide, which the added thickness mostly repeats.", "note": "This is one small glass. Its step scatters from glass to glass by 0.6 to 1.2 V, depending on the layer, so only the mean of many is a prediction. A state's shares are as the DFT code divides it among the atoms, and another division would give other shares.", "zero_of_the_shifts": "The blank only adds HfO₂ to HfO₂, which should shift nothing, yet its vacuum step lies 0.26 ± 0.05 V from that of the stack with no layer, for an unknown cause. So the zero of these shifts is unsure by about that much, and those from the blank were mostly more negative than the measured ones.", "threshold_shift_of_all_cells_V": {"mean": -0.281, "standard_error": 0.07, "cells": 121, "mean_from_the_stack_with_no_layer": -0.006}, "r2SCAN": {"vacuum_step_hafnia_less_silica_eV": -1.435, "slab_gap_eV": 1.82, "highest_filled_state_shares": {"O": 0.95, "Si": 0.0, "Hf": 0.05, "Ge": 0.0, "Ce": 0.0}, "lowest_empty_state_shares": {"O": 0.04, "Si": 0.0, "Hf": 0.0, "Ge": 0.0, "Ce": 0.96}, "threshold_shift_V": 0.345, "largest_force_left_eV_per_angstrom": 0.112, "dopants": {"Ce": {"effective_coordination_number": 5.11, "oxygen_bond_angstrom": 2.236, "share_of_its_oxygens_on_Si": 0.36, "share_of_its_oxygens_on_Hf": 0.55}, "Ge": {"effective_coordination_number": 4.34, "oxygen_bond_angstrom": 1.787, "share_of_its_oxygens_on_Si": 0.36, "share_of_its_oxygens_on_Hf": 0.5}}, "Si_O_Si_bridges": 41, "oxygens_on_one_Si": 14, "O_O_bonds": 0}, "structure_from_the_learned_potentials": {"cell_angstrom": [10.5, 10.5, 29.0], "elements": "O O O Si O O Si Si O O O O O O Si O O Si Si O O O Si O O Si Si Si Si O O O Si Si O O O O O O O O O Si O Si O O O O O O Si Si Si O Si O Si O Si O O Si O Si Si O O O O O O O Hf Hf O O O Hf O O O Hf O Hf Hf O O O O Hf O Hf O O Hf O Hf O Hf O O Hf O Hf O O O O O O Hf O O O O Hf Hf Hf O O O O O Hf O Hf O O O Hf Hf Hf O O Hf O Hf O O O O O O O O O O O O O Ge Ce O O Ge Ge O Ge O Ce O Ge O Ge O O", "tags": "010101000100110001111001111100000010100001110011001100111000000011110011212111122111122221111111211112222122122221112211222111121211211221221121111111111111111111111111", "positions_angstrom": [[1.491, 1.993, 8.653], [3.094, 5.67, 12.249], [9.067, 2.102, 5.147], [8.903, 8.603, 14.67], [9.126, 8.83, 7.305], [6.296, 6.327, 12.416], [10.117, 4.784, 8.029], [3.852, 3.66, 6.316], [1.049, 8.034, 7.372], [7.12, 10.043, 9.559], [8.272, 7.332, 5.305], [5.706, 0.946, 7.874], [7.619, 2.09, 9.6], [0.385, 10.073, 8.929], [5.2, 6.271, 6.931], [8.322, 10.027, 5.11], [3.523, 3.583, 7.876], [0.892, 0.882, 9.716], [2.21, 5.861, 10.873], [2.605, 7.162, 9.935], [8.495, 3.158, 11.993], [2.605, 4.09, 5.404], [10.39, 8.672, 8.308], [2.148, 0.472, 10.708], [0.731, 6.236, 11.403], [7.892, 6.261, 12.846], [8.612, 1.998, 10.908], [9.909, 6.321, 10.476], [1.323, 4.971, 5.778], [8.034, 4.657, 5.501], [4.728, 7.453, 5.925], [4.507, 6.543, 8.378], [7.152, 0.854, 8.625], [3.943, 8.838, 6.221], [4.925, 8.232, 10.215], [4.949, 4.838, 6.226], [9.964, 4.93, 9.599], [9.481, 3.463, 7.325], [6.614, 1.457, 5.428], [8.233, 0.871, 7.406], [0.058, 4.29, 5.039], [9.959, 1.9, 15.31], [2.854, 6.086, 16.928], [3.832, 7.808, 9.074], [1.112, 4.947, 7.407], [1.286, 8.006, 5.759], [10.121, 1.536, 10.5], [3.71, 2.44, 10.125], [4.82, 10.1, 5.794], [6.773, 6.34, 7.192], [8.619, 6.168, 11.4], [9.988, 7.656, 9.54], [9.26, 3.594, 5.708], [5.319, 1.043, 6.284], [2.65, 3.154, 9.138], [3.403, 1.817, 12.657], [3.546, 1.226, 11.153], [9.29, 6.03, 7.39], [9.034, 8.709, 5.68], [0.013, 8.662, 5.031], [8.076, 6.075, 6.308], [2.578, 8.879, 5.371], [1.52, 6.485, 5.282], [8.101, 0.973, 5.784], [4.892, 0.35, 11.092], [2.717, 1.243, 13.982], [0.161, 0.55, 14.739], [1.197, 0.846, 13.533], [3.565, 8.89, 7.8], [4.25, 2.17, 5.888], [6.72, 8.899, 12.119], [4.453, 5.859, 14.875], [6.792, 5.375, 23.263], [10.057, 5.337, 15.85], [4.08, 5.612, 23.362], [2.587, 8.984, 15.674], [4.486, 8.472, 15.818], [8.766, 9.968, 18.272], [9.66, 9.94, 14.148], [4.196, 1.709, 23.402], [8.104, 0.26, 23.404], [7.449, 7.294, 19.224], [7.337, 4.256, 20.148], [5.689, 8.418, 19.447], [7.587, 0.986, 15.792], [6.861, 7.302, 22.576], [1.298, 3.568, 21.793], [5.158, 7.325, 23.795], [10.378, 3.492, 23.382], [5.042, 1.114, 16.801], [4.036, 9.404, 18.717], [5.884, 10.264, 15.505], [2.621, 0.951, 18.477], [5.169, 6.776, 16.788], [8.246, 1.284, 21.006], [10.231, 1.933, 17.88], [9.454, 9.082, 23.198], [3.125, 9.539, 21.191], [2.771, 5.302, 18.883], [6.206, 8.635, 17.514], [9.483, 0.787, 19.481], [7.92, 8.06, 23.969], [8.207, 6.185, 21.431], [9.07, 5.112, 22.956], [5.587, 1.959, 21.969], [1.651, 1.945, 17.14], [2.61, 2.118, 22.32], [4.79, 5.399, 21.548], [2.821, 3.499, 17.534], [2.226, 5.024, 22.799], [2.874, 0.001, 23.562], [8.379, 9.016, 21.487], [6.282, 3.88, 21.814], [0.828, 5.305, 18.449], [0.702, 10.189, 19.913], [7.921, 3.447, 15.862], [10.153, 6.772, 23.442], [4.069, 8.939, 23.032], [2.21, 8.945, 19.312], [8.243, 8.252, 17.45], [4.527, 3.659, 23.877], [5.388, 0.02, 23.522], [7.915, 3.299, 22.861], [7.973, 5.09, 13.977], [9.799, 7.21, 18.33], [8.927, 5.839, 19.546], [2.054, 7.076, 20.126], [9.281, 1.804, 22.739], [8.26, 4.772, 17.962], [0.102, 0.354, 23.349], [5.646, 4.606, 17.326], [4.692, 1.009, 18.711], [6.724, 0.119, 21.896], [0.72, 6.543, 16.904], [5.358, 2.827, 19.229], [2.773, 7.352, 23.258], [1.583, 0.222, 21.829], [2.378, 3.936, 20.212], [1.19, 6.83, 22.05], [5.694, 8.773, 21.629], [0.21, 1.86, 21.161], [10.41, 5.176, 21.247], [0.732, 8.798, 22.165], [6.072, 10.476, 19.824], [4.154, 8.045, 12.938], [2.198, 4.483, 9.995], [3.517, 10.486, 14.629], [1.718, 8.424, 17.416], [8.646, 7.546, 13.509], [4.611, 6.765, 18.757], [2.553, 2.331, 15.206], [5.505, 3.209, 14.277], [6.55, 10.332, 11.203], [4.314, 3.693, 15.833], [7.518, 8.978, 15.418], [2.044, 7.433, 14.556], [5.46, 7.744, 11.826], [8.325, 5.174, 15.823], [6.094, 0.595, 13.784], [3.412, 6.65, 13.697], [7.235, 6.509, 16.294], [7.364, 2.346, 13.779], [7.866, 0.815, 11.831], [8.682, 2.036, 16.701], [1.154, 0.095, 15.98], [6.804, 3.69, 18.52], [7.779, 2.146, 18.266], [9.77, 8.033, 15.933]]}, "structure_after_r2SCAN": {"cell_angstrom": [10.5, 10.5, 29.0], "elements": "O O O Si O O Si Si O O O O O O Si O O Si Si O O O Si O O Si Si Si Si O O O Si Si O O O O O O O O O Si O Si O O O O O O Si Si Si O Si O Si O Si O O Si O Si Si O O O O O O O Hf Hf O O O Hf O O O Hf O Hf Hf O O O O Hf O Hf O O Hf O Hf O Hf O O Hf O Hf O O O O O O Hf O O O O Hf Hf Hf O O O O O Hf O Hf O O O Hf Hf Hf O O Hf O Hf O O O O O O O O O O O O O Ge Ce O O Ge Ge O Ge O Ce O Ge O Ge O O", "tags": "010101000100110001111001111100000010100001110011001100111000000011110011212111122111122221111111211112222122122221112211222111121211211221221121111111111111111111111111", "positions_angstrom": [[1.491, 1.993, 8.653], [3.011, 5.702, 12.202], [9.067, 2.102, 5.147], [8.676, 8.679, 14.512], [9.126, 8.83, 7.305], [6.169, 6.382, 12.265], [10.117, 4.784, 8.029], [3.852, 3.66, 6.316], [1.049, 8.034, 7.372], [7.11, 10.078, 9.605], [8.272, 7.332, 5.305], [5.706, 0.946, 7.874], [7.59, 2.125, 9.566], [0.356, 10.083, 8.921], [5.2, 6.271, 6.931], [8.322, 10.027, 5.11], [3.523, 3.583, 7.876], [0.855, 0.897, 9.702], [2.138, 5.87, 10.823], [2.558, 7.158, 9.887], [8.431, 3.247, 11.921], [2.605, 4.09, 5.404], [10.39, 8.672, 8.308], [2.107, 0.476, 10.679], [0.666, 6.241, 11.379], [7.75, 6.291, 12.732], [8.581, 2.055, 10.874], [9.851, 6.321, 10.449], [1.323, 4.971, 5.778], [8.034, 4.657, 5.501], [4.728, 7.453, 5.925], [4.507, 6.543, 8.378], [7.152, 0.854, 8.625], [3.943, 8.838, 6.221], [4.87, 8.302, 10.156], [4.949, 4.838, 6.226], [9.935, 4.92, 9.592], [9.481, 3.463, 7.325], [6.614, 1.457, 5.428], [8.233, 0.871, 7.406], [0.058, 4.29, 5.039], [9.68, 1.968, 15.161], [2.656, 6.154, 16.772], [3.798, 7.805, 9.046], [1.112, 4.947, 7.407], [1.286, 8.006, 5.759], [10.082, 1.568, 10.469], [3.695, 2.472, 10.1], [4.82, 10.1, 5.794], [6.773, 6.34, 7.192], [8.521, 6.174, 11.314], [9.97, 7.658, 9.525], [9.26, 3.594, 5.708], [5.319, 1.043, 6.284], [2.626, 3.166, 9.12], [3.238, 1.916, 12.577], [3.485, 1.26, 11.115], [9.29, 6.03, 7.39], [9.034, 8.709, 5.68], [0.013, 8.662, 5.031], [8.076, 6.075, 6.308], [2.578, 8.879, 5.371], [1.52, 6.485, 5.282], [8.101, 0.973, 5.784], [4.832, 0.395, 11.059], [2.453, 1.339, 13.841], [-0.104, 0.64, 14.563], [0.933, 0.983, 13.365], [3.565, 8.89, 7.8], [4.25, 2.17, 5.888], [6.608, 8.972, 12.141], [4.273, 5.986, 14.749], [6.392, 5.5, 23.083], [9.783, 5.43, 15.734], [3.68, 5.738, 23.183], [2.338, 9.083, 15.544], [4.226, 8.574, 15.652], [8.456, 10.088, 18.083], [9.427, 10.009, 13.967], [3.796, 1.835, 23.222], [7.704, 0.386, 23.225], [7.133, 7.416, 19.026], [6.948, 4.394, 19.968], [5.388, 8.565, 19.258], [7.304, 1.055, 15.655], [6.461, 7.428, 22.397], [0.898, 3.694, 21.614], [4.758, 7.45, 23.616], [9.977, 3.618, 23.202], [4.752, 1.163, 16.618], [3.706, 9.508, 18.54], [5.638, 10.351, 15.313], [2.274, 1.035, 18.262], [4.904, 6.878, 16.654], [7.856, 1.405, 20.835], [9.908, 2.036, 17.728], [9.054, 9.208, 23.018], [2.741, 9.683, 21.012], [2.51, 5.409, 18.764], [5.928, 8.778, 17.335], [9.112, 0.908, 19.326], [7.52, 8.186, 23.79], [7.807, 6.311, 21.252], [8.67, 5.237, 22.777], [5.187, 2.084, 21.79], [1.314, 2.058, 16.952], [2.21, 2.244, 22.141], [4.39, 5.525, 21.368], [2.516, 3.591, 17.364], [1.826, 5.15, 22.62], [2.474, 0.127, 23.382], [7.979, 9.141, 21.308], [5.882, 4.006, 21.635], [0.606, 5.401, 18.267], [0.348, 10.316, 19.727], [7.671, 3.514, 15.725], [9.753, 6.897, 23.263], [3.669, 9.064, 22.852], [1.874, 9.071, 19.152], [7.97, 8.357, 17.273], [4.127, 3.785, 23.697], [4.988, 0.145, 23.343], [7.515, 3.425, 22.681], [7.755, 5.137, 13.876], [9.49, 7.264, 18.163], [8.531, 5.953, 19.385], [1.727, 7.201, 19.97], [8.881, 1.93, 22.559], [7.948, 4.854, 17.79], [-0.298, 0.48, 23.17], [5.344, 4.719, 17.176], [4.346, 1.108, 18.506], [6.324, 0.245, 21.717], [0.459, 6.637, 16.761], [5.001, 2.926, 19.028], [2.373, 7.478, 23.078], [1.183, 0.348, 21.649], [2.033, 4.042, 20.062], [0.789, 6.955, 21.871], [5.294, 8.899, 21.449], [-0.186, 1.987, 20.978], [10.015, 5.298, 21.06], [0.331, 8.924, 21.986], [5.719, 10.615, 19.648], [4.006, 8.152, 12.816], [2.14, 4.486, 9.965], [3.243, 10.573, 14.463], [1.437, 8.496, 17.254], [8.499, 7.574, 13.383], [4.336, 6.899, 18.628], [2.27, 2.43, 15.055], [5.26, 3.329, 14.225], [6.496, 10.418, 11.238], [3.96, 3.856, 15.674], [7.266, 9.046, 15.213], [1.84, 7.544, 14.395], [5.356, 7.833, 11.766], [8.055, 5.247, 15.745], [5.886, 0.726, 13.598], [3.236, 6.782, 13.584], [6.973, 6.614, 16.144], [7.132, 2.514, 13.65], [7.82, 0.905, 11.828], [8.386, 2.097, 16.568], [0.884, 0.185, 15.806], [6.464, 3.778, 18.346], [7.456, 2.245, 18.122], [9.53, 8.147, 15.793]]}, "run_times": ["melt and quench of 2 cells with the learned potential PET-MAD, 64 runs (168 atoms): 2,099 to 6,248 s each on 4 vCPUs (AMD EPYC, Intel Xeon).", "r²SCAN relaxation, 127 runs (168 atoms): 336 to 10,335 s each on 16 vCPUs (AMD EPYC, Intel Xeon).", "HSE06 single point, 4 runs (168 atoms): 605 to 1,280 s each on 16 vCPUs (AMD EPYC, Intel Xeon)."]}